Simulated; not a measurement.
{"material": "amorphous SiO₂/largely crystalline HfO₂ with an oxide layer of 75% Sr and 25% Nd", "family": "dipole layers between amorphous silica and largely crystalline hafnia", "design": {"dopant": "Nd", "codopant": "Sr", "share": 75}, "added_cations_1e14_per_cm2": {"Nd": 1.81, "Sr": 5.44}, "method": "Learned potentials made this structure. NEP89 quenched the two films, and PET-MAD relaxed them, and then, with every mass set to 25 u, melted the middle of the stack at 5000 K, held it at 3200 K for 4.5 ps, cooled it to 1400 K in 9 ps and then to 100 K, and relaxed it. r²SCAN in our DFT code at 500 eV (PAW, Γ point, dipole correction) then relaxed it for up to 12 steps, towards 0.12 eV/Å. Atoms tagged 0 stayed where the potentials put them, and those tagged 2 moved as one body. The undoped stacks' and crystalline oxides' values were calculated beforehand in our DFT code, with the same PAW files. A threshold shift is the vacuum step of a blank, which is the same stack with a layer of HfO₂, less this stack's. The learned potential is poor for open 4f shells, so it melted La in place of Nd, and only the DFT relaxation tells the two apart. There Nd is trivalent, with its 4f electrons held in the core, so their levels are left out of the gap.", "check_against_measurements": "This method missed its check: for six elements, differences between mean shifts were 0.32 V off, where 0.25 was allowed and predicting no change gives 0.44. That supports a large change's direction, and not its size. The other quantities are unchecked. No measured shift was compared for Nd. Measured with Sr alone, in other stacks: the most negative of five caps of unknown dose (Kirsch et al., Applied Physics Letters, 2008), whose shifts were 0.25 to 0.6 V in size (Sivasubramani et al., VLSI Symposium 2007).", "limits": "There is no silicon channel, gate metal or fixed charge, and the layer was put at the interface by hand. The potentials have no explicit long-range electrostatics. PET-MAD's energies favour large dipoles more than r²SCAN's do, so it probably exaggerates differences between layers. The slab's free faces can set its gap. The melt's height is fixed by an assumed volume for each oxide, which the added thickness mostly repeats.", "note": "This is one small glass. Its step scatters from glass to glass by 0.6 to 1.2 V, depending on the layer, so only the mean of many is a prediction. A state's shares are as our DFT code divides it among the atoms, and another division would give other shares.", "caution": "Some of these results are doubtful; see the notes after them.", "zero_of_the_shifts": "The blank only adds HfO₂ to HfO₂, which should shift nothing, yet its vacuum step lies 0.26 ± 0.05 V from that of the stack with no layer, for an unknown cause. So the zero of these shifts is unsure by about that much, and those from the blank were mostly more negative than the measured ones.", "threshold_shift_of_all_cells_V": {"mean": -0.955, "standard_error": 0.083, "cells": 128, "mean_from_the_stack_with_no_layer": -0.69}, "r2SCAN": {"vacuum_step_hafnia_less_silica_eV": -0.645, "slab_gap_eV": 4.161, "highest_filled_state_shares": {"Si": 0.01, "O": 0.95, "Hf": 0.03, "Sr": 0.01, "Nd": 0.0}, "lowest_empty_state_shares": {"Si": 0.06, "O": 0.61, "Hf": 0.07, "Sr": 0.21, "Nd": 0.04}, "threshold_shift_V": -1.272, "largest_force_left_eV_per_angstrom": 0.113, "dopants": {"Nd": {"effective_coordination_number": 6.06, "oxygen_bond_angstrom": 2.378, "share_of_its_oxygens_on_Si": 0.54, "share_of_its_oxygens_on_Hf": 0.46}, "Sr": {"effective_coordination_number": 5.09, "oxygen_bond_angstrom": 2.497, "share_of_its_oxygens_on_Si": 0.59, "share_of_its_oxygens_on_Hf": 0.62}}, "Si_O_Si_bridges": 39, "oxygens_on_one_Si": 18, "O_O_bonds": 0}, "structure_from_the_learned_potentials": {"cell_angstrom": [10.5, 10.5, 29.0], "elements": "Si Si O O Si O Si O O O O O Si O O O Si O O O O Si O O Si O O O O O Si O O O O O O Si O O Si O O O Si O O O O O O Si O Si O O O Si O Si Si O Si Si Si Si Si O Si O Si O O O O Hf O Hf O O Hf O O Hf Hf Hf O Hf Hf O Hf O O O O O O O O Hf Hf O O O Hf Hf O Hf O O O O O Hf O O Hf Hf O O O Hf O O O O O Hf O O O Hf Hf O O O O Hf Hf Hf O O O O O O Sr Nd Sr O O Sr O Sr Sr O Sr Nd O O O", "tags": "11101100101010010100111100111001100011101110011100100000011110100000011022212222111112112111122221212221221222112112221111211121112221221121212111111111111111111", "positions_angstrom": [[3.242, 2.237, 16.34], [10.412, 5.077, 11.103], [9.609, 7.88, 9.714], [8.092, 8.083, 7.635], [0.18, 2.799, 9.016], [7.07, 10.106, 16.939], [3.524, 4.917, 7.661], [3.116, 3.634, 6.716], [1.843, 8.639, 9.721], [4.098, 6.416, 5.169], [2.738, 1.508, 12.891], [0.769, 2.7, 5.74], [0.558, 8.071, 10.575], [2.774, 8.664, 6.139], [2.64, 6.227, 7.302], [7.547, 1.633, 9.645], [5.498, 5.743, 5.801], [0.319, 4.301, 9.72], [1.29, 6.825, 5.213], [4.812, 10.078, 5.733], [5.296, 7.756, 12.534], [4.824, 3.462, 9.887], [0.177, 4.177, 12.392], [3.346, 0.228, 10.693], [6.309, 0.128, 5.927], [5.06, 5.32, 7.308], [6.544, 10.213, 14.409], [4.185, 2.855, 11.256], [3.715, 4.472, 9.232], [6.863, 2.955, 7.37], [2.055, 2.389, 6.696], [5.097, 2.179, 8.952], [0.95, 9.196, 14.289], [10.346, 6.828, 7.554], [1.585, 2.335, 8.254], [8.13, 5.674, 8.648], [0.058, 9.259, 11.5], [6.718, 0.835, 13.243], [6.742, 9.27, 10.835], [6.619, 6.899, 5.745], [10.423, 9.13, 15.511], [10.19, 1.771, 10.153], [6.453, 6.741, 10.419], [3.594, 10.123, 8.168], [2.75, 7.057, 5.908], [8.685, 5.266, 11.049], [6.326, 4.189, 10.218], [4.381, 8.357, 10.079], [6.418, 1.572, 5.168], [9.166, 7.465, 5.313], [4.69, 9.028, 18.028], [3.431, 10.082, 6.562], [10.021, 4.987, 5.803], [7.791, 7.989, 6.028], [2.642, 0.963, 6.198], [6.151, 4.342, 5.194], [6.517, 0.387, 7.512], [5.707, 8.088, 10.997], [0.693, 6.533, 11.131], [3.283, 9.472, 9.651], [3.897, 1.295, 11.815], [9.66, 3.036, 7.723], [7.345, 5.479, 10.075], [9.029, 7.041, 8.474], [10.364, 6.546, 5.943], [6.956, 3.012, 5.737], [6.589, 1.735, 8.398], [8.534, 3.008, 5.341], [9.867, 3.431, 6.148], [8.833, 9.025, 15.061], [7.318, 9.358, 15.538], [7.341, 9.453, 5.475], [5.986, 7.405, 23.826], [8.378, 9.154, 21.819], [3.178, 0.404, 23.774], [5.949, 3.798, 14.977], [5.657, 2.154, 22.015], [9.795, 0.401, 22.304], [5.985, 0.405, 23.826], [3.129, 9.155, 21.817], [0.362, 7.494, 18.524], [5.34, 0.776, 12.372], [4.452, 3.857, 20.117], [2.996, 2.3, 19.792], [5.52, 6.695, 14.175], [7.13, 9.154, 23.404], [6.825, 2.383, 13.804], [8.299, 2.192, 19.682], [4.544, 7.404, 22.299], [3.772, 0.693, 16.448], [3.222, 9.017, 19.675], [6.128, 2.492, 16.832], [0.274, 7.758, 16.338], [5.657, 5.654, 22.014], [3.128, 2.155, 21.817], [0.736, 0.401, 23.83], [3.128, 5.658, 21.817], [8.14, 0.654, 12.463], [8.426, 3.905, 23.778], [8.358, 5.64, 19.627], [1.882, 5.651, 23.404], [5.985, 3.905, 23.828], [0.406, 9.153, 22.016], [3.984, 0.422, 20.035], [7.131, 5.654, 23.405], [1.881, 2.152, 23.404], [9.514, 9.024, 18.271], [7.13, 2.153, 23.405], [0.736, 3.902, 23.832], [3.177, 3.904, 23.772], [7.118, 5.411, 14.231], [4.356, 7.407, 20.17], [8.378, 2.155, 21.82], [5.381, 7.152, 17.445], [4.121, 2.975, 15.208], [3.178, 7.405, 23.775], [9.794, 7.402, 22.305], [4.545, 3.905, 22.3], [1.47, 1.537, 18.841], [1.876, 3.983, 19.876], [6.977, 6.875, 18.682], [2.882, 5.753, 19.699], [0.406, 5.652, 22.018], [6.617, 1.079, 19.247], [9.35, 2.0, 18.005], [9.562, 7.205, 20.168], [0.405, 2.152, 22.019], [5.476, 3.985, 18.21], [7.129, 3.956, 19.268], [9.508, 3.895, 20.148], [0.738, 7.402, 23.829], [1.882, 9.151, 23.403], [9.794, 3.902, 22.305], [9.465, 0.531, 20.156], [8.427, 7.404, 23.779], [8.427, 0.403, 23.777], [1.622, 5.897, 18.083], [5.561, 0.692, 17.622], [4.545, 0.406, 22.301], [10.495, 0.265, 18.279], [5.656, 9.155, 22.014], [1.813, 7.473, 20.039], [8.378, 5.656, 21.819], [1.75, 2.751, 16.075], [1.686, 9.283, 18.34], [4.277, 5.665, 18.19], [8.291, 2.93, 11.699], [0.532, 3.782, 17.983], [2.75, 9.044, 16.008], [6.71, 7.846, 15.72], [9.491, 5.709, 17.984], [7.578, 9.149, 19.599], [0.141, 0.04, 16.279], [2.488, 3.839, 13.57], [0.565, 0.532, 12.906], [4.284, 7.237, 15.674], [8.658, 6.383, 15.856], [8.631, 10.195, 10.25], [3.797, 2.708, 17.885], [6.143, 5.13, 16.608], [4.628, 4.987, 13.856]]}, "structure_after_r2SCAN": {"cell_angstrom": [10.5, 10.5, 29.0], "elements": "Si Si O O Si O Si O O O O O Si O O O Si O O O O Si O O Si O O O O O Si O O O O O O Si O O Si O O O Si O O O O O O Si O Si O O O Si O Si Si O Si Si Si Si Si O Si O Si O O O O Hf O Hf O O Hf O O Hf Hf Hf O Hf Hf O Hf O O O O O O O O Hf Hf O O O Hf Hf O Hf O O O O O Hf O O Hf Hf O O O Hf O O O O O Hf O O O Hf Hf O O O O Hf Hf Hf O O O O O O Sr Nd Sr O O Sr O Sr Sr O Sr Nd O O O", "tags": "11101100101010010100111100111001100011101110011100100000011110100000011022212222111112112111122221212221221222112112221111211121112221221121212111111111111111111", "positions_angstrom": [[3.246, 2.187, 16.199], [10.386, 5.091, 11.092], [9.597, 7.911, 9.695], [8.092, 8.083, 7.635], [0.181, 2.801, 9.014], [7.096, 10.01, 16.725], [3.524, 4.917, 7.661], [3.116, 3.634, 6.716], [1.838, 8.613, 9.687], [4.098, 6.416, 5.169], [2.756, 1.481, 12.88], [0.769, 2.7, 5.74], [0.545, 8.091, 10.553], [2.774, 8.664, 6.139], [2.64, 6.227, 7.302], [7.563, 1.629, 9.629], [5.498, 5.743, 5.801], [0.311, 4.307, 9.717], [1.29, 6.825, 5.213], [4.812, 10.078, 5.733], [5.359, 7.744, 12.458], [4.819, 3.44, 9.875], [0.14, 4.206, 12.393], [3.284, 0.21, 10.669], [6.309, 0.128, 5.927], [5.06, 5.32, 7.308], [6.574, 10.021, 14.208], [4.173, 2.818, 11.232], [3.714, 4.462, 9.227], [6.863, 2.955, 7.37], [2.055, 2.389, 6.696], [5.091, 2.162, 8.934], [1.043, 9.024, 14.088], [10.346, 6.828, 7.554], [1.585, 2.335, 8.254], [8.13, 5.674, 8.648], [0.057, 9.314, 11.434], [6.727, 0.705, 13.106], [6.802, 9.206, 10.695], [6.619, 6.899, 5.745], [10.5, 8.998, 15.303], [10.198, 1.77, 10.144], [6.39, 6.689, 10.338], [3.594, 10.123, 8.168], [2.75, 7.057, 5.908], [8.664, 5.271, 11.033], [6.323, 4.152, 10.206], [4.377, 8.36, 10.046], [6.418, 1.572, 5.168], [9.166, 7.465, 5.313], [4.732, 8.938, 17.811], [3.431, 10.082, 6.562], [10.021, 4.987, 5.803], [7.791, 7.989, 6.028], [2.642, 0.963, 6.198], [6.151, 4.342, 5.194], [6.517, 0.387, 7.512], [5.729, 8.075, 10.914], [0.658, 6.552, 11.119], [3.268, 9.457, 9.634], [3.885, 1.254, 11.778], [9.66, 3.036, 7.723], [7.326, 5.455, 10.053], [9.029, 7.041, 8.474], [10.364, 6.546, 5.943], [6.956, 3.012, 5.737], [6.589, 1.735, 8.398], [8.534, 3.008, 5.341], [9.867, 3.431, 6.148], [8.908, 8.943, 14.851], [7.391, 9.222, 15.353], [7.341, 9.453, 5.475], [6.047, 7.334, 23.621], [8.439, 9.083, 21.614], [3.24, 0.333, 23.569], [5.977, 3.69, 14.84], [5.718, 2.084, 21.81], [9.856, 0.33, 22.099], [6.046, 0.334, 23.621], [3.19, 9.085, 21.612], [0.427, 7.418, 18.321], [5.338, 0.685, 12.253], [4.513, 3.774, 19.925], [3.045, 2.225, 19.598], [5.606, 6.577, 14.014], [7.191, 9.083, 23.199], [6.833, 2.228, 13.717], [8.366, 2.111, 19.472], [4.605, 7.334, 22.094], [3.774, 0.643, 16.297], [3.282, 8.941, 19.468], [6.142, 2.392, 16.66], [0.33, 7.637, 16.143], [5.718, 5.583, 21.809], [3.189, 2.085, 21.612], [0.798, 0.33, 23.625], [3.189, 5.587, 21.612], [8.162, 0.588, 12.34], [8.488, 3.835, 23.573], [8.424, 5.552, 19.421], [1.943, 5.581, 23.199], [6.047, 3.835, 23.623], [0.468, 9.082, 21.811], [4.054, 0.353, 19.793], [7.192, 5.583, 23.2], [1.942, 2.081, 23.199], [9.589, 8.962, 18.033], [7.192, 2.083, 23.2], [0.797, 3.832, 23.627], [3.238, 3.834, 23.568], [7.19, 5.23, 14.028], [4.418, 7.342, 19.966], [8.439, 2.085, 21.615], [5.469, 7.052, 17.264], [4.115, 2.946, 15.073], [3.239, 7.334, 23.57], [9.855, 7.331, 22.1], [4.606, 3.835, 22.095], [1.513, 1.484, 18.646], [1.937, 3.912, 19.711], [7.054, 6.792, 18.502], [2.94, 5.68, 19.495], [0.467, 5.582, 21.813], [6.691, 0.99, 19.039], [9.402, 1.936, 17.779], [9.619, 7.134, 19.95], [0.466, 2.082, 21.814], [5.531, 3.898, 18.039], [7.193, 3.869, 19.084], [9.585, 3.807, 19.932], [0.799, 7.331, 23.624], [1.944, 9.08, 23.198], [9.855, 3.831, 22.1], [9.538, 0.456, 19.927], [8.488, 7.334, 23.574], [8.488, 0.332, 23.572], [1.683, 5.81, 17.888], [5.584, 0.572, 17.46], [4.606, 0.335, 22.096], [10.562, 0.208, 18.036], [5.717, 9.084, 21.809], [1.874, 7.403, 19.832], [8.439, 5.586, 21.614], [1.75, 2.723, 15.972], [1.746, 9.219, 18.129], [4.353, 5.588, 18.01], [8.294, 2.931, 11.723], [0.573, 3.704, 17.894], [2.843, 8.964, 15.793], [6.84, 7.693, 15.557], [9.546, 5.588, 17.774], [7.687, 9.063, 19.389], [0.234, -0.06, 16.021], [2.523, 3.848, 13.464], [0.582, 0.511, 12.945], [4.382, 7.152, 15.493], [8.779, 6.201, 15.611], [8.677, 10.222, 10.233], [3.822, 2.674, 17.712], [6.199, 5.041, 16.429], [4.688, 4.902, 13.673]]}, "notes_on_the_results": {"known_limit": "Where our DFT code holds a lanthanide's 4f shell in the core, it uses pslibrary's PAW files with an added f projector. That projector was set by agreement with VASP, so a repeat in VASP isn't wholly independent. "}, "run_times": ["melt and quench of 2 cells with the learned potential PET-MAD, 64 runs (161 atoms): 1,930 to 5,712 s each on 4 vCPUs (AMD EPYC, Intel Xeon).", "r²SCAN relaxation in our DFT code, 128 runs (161 atoms): 146 to 1,354 s each on 16 vCPUs (AMD EPYC, Intel Xeon).", "HSE06 single point in our DFT code, 4 runs (161 atoms): 535 to 1,103 s each on 16 vCPUs (AMD EPYC, Intel Xeon)."]}